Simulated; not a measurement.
{"formula": "C7H5NO4", "space_group": "P-1", "property": "electric field gradients and quadrupole couplings", "method": {"name": "r²SCAN+rVV10", "program": "dft", "known_error": "In our tests on 74 crystals, 83 quadrupole couplings of various elements lay typically 10% from the measured ones, and within 25% four times in five, though small ones can be far off."}, "notes": ["The gradients are for atoms at rest. Vzz is the tensor's principal value of largest size. A coupling is the size of eQVzz/h, for the isotope's tabulated quadrupole moment Q (Stone, IAEA, INDC(NDS)-0833, 2021). A site's number counts its element's sites in the structure's order.", "Our tests had no ²H, and no ¹⁴N in a molecule. Where water or a CH₃, NH₃ or NH₄ group turns, a measured coupling is an average, and can be far smaller.", "The remaining notes are on the crystal's structure and ground state.", "In a crystal of molecules, the gap in r²SCAN+rVV10 was typically 35 to 45% narrower than by G₀W₀ in our tests."], "values": {"sites": {"C1": {"Vzz_1e21_V_per_m2": 3.65, "asymmetry": 0.15}, "C2": {"Vzz_1e21_V_per_m2": 3.6, "asymmetry": 0.77}, "C3": {"Vzz_1e21_V_per_m2": 1.72, "asymmetry": 0.79}, "C4": {"Vzz_1e21_V_per_m2": -2.95, "asymmetry": 0.64}, "C5": {"Vzz_1e21_V_per_m2": 3.16, "asymmetry": 0.32}, "C6": {"Vzz_1e21_V_per_m2": 3.38, "asymmetry": 0.07}, "C7": {"Vzz_1e21_V_per_m2": 3.37, "asymmetry": 0.23}, "H1": {"Vzz_1e21_V_per_m2": 2.8, "asymmetry": 0.05, "isotope": "2H", "quadrupole_coupling_size_MHz": 0.194, "highest_NQR_line_MHz": 0.148}, "H2": {"Vzz_1e21_V_per_m2": 2.3, "asymmetry": 0.17, "isotope": "2H", "quadrupole_coupling_size_MHz": 0.159, "highest_NQR_line_MHz": 0.126}, "H3": {"Vzz_1e21_V_per_m2": 2.82, "asymmetry": 0.05, "isotope": "2H", "quadrupole_coupling_size_MHz": 0.195, "highest_NQR_line_MHz": 0.149}, "H4": {"Vzz_1e21_V_per_m2": 2.79, "asymmetry": 0.07, "isotope": "2H", "quadrupole_coupling_size_MHz": 0.193, "highest_NQR_line_MHz": 0.148}, "H5": {"Vzz_1e21_V_per_m2": 2.82, "asymmetry": 0.06, "isotope": "2H", "quadrupole_coupling_size_MHz": 0.195, "highest_NQR_line_MHz": 0.149}, "O1": {"Vzz_1e21_V_per_m2": -12.9, "asymmetry": 0.41, "isotope": "17O", "quadrupole_coupling_size_MHz": 8.01, "highest_NQR_line_MHz": 2.33}, "O2": {"Vzz_1e21_V_per_m2": -22.3, "asymmetry": 0.6, "isotope": "17O", "quadrupole_coupling_size_MHz": 13.8, "highest_NQR_line_MHz": 3.91}, "O3": {"Vzz_1e21_V_per_m2": 12.7, "asymmetry": 0.19, "isotope": "17O", "quadrupole_coupling_size_MHz": 7.83, "highest_NQR_line_MHz": 2.33}, "O4": {"Vzz_1e21_V_per_m2": -22.2, "asymmetry": 0.63, "isotope": "17O", "quadrupole_coupling_size_MHz": 13.7, "highest_NQR_line_MHz": 3.87}, "N": {"Vzz_1e21_V_per_m2": -2.31, "asymmetry": 0.14, "Vzz_axis": "at 62° to its shortest bond (to O)", "isotope": "14N", "quadrupole_coupling_size_MHz": 1.14, "highest_NQR_line_MHz": 0.897}}}, "structure": {"cell": {"a": 4.918, "b": 7.378, "c": 10.195, "alpha": 68.28, "beta": 78.6, "gamma": 70.69}, "sites": [["C", "2i", 0.0093, 0.0688, 0.3113], ["C", "2i", 0.021, 0.3467, 0.8828], ["C", "2i", 0.0287, 0.2126, 0.8037], ["C", "2i", 0.1689, 0.7341, 0.2952], ["C", "2i", 0.1952, 0.8724, 0.3502], ["C", "2i", 0.198, 0.8764, 0.7818], ["C", "2i", 0.2132, 0.015, 0.8405], ["H", "2i", 0.0261, 0.1784, 0.3541], ["H", "2i", 0.2261, 0.3853, 0.0066], ["H", "2i", 0.3459, 0.7245, 0.8108], ["H", "2i", 0.3535, 0.824, 0.4256], ["H", "2i", 0.3647, 0.9697, 0.9185], ["O", "2i", 0.1958, 0.514, 0.1062], ["O", "2i", 0.2265, 0.3893, 0.4016], ["O", "2i", 0.2554, 0.297, 0.9462], ["O", "2i", 0.3952, 0.5027, 0.6423], ["N", "2i", 0.3466, 0.524, 0.3537]], "relaxed_in": "r²SCAN+rVV10", "starting_structure": "a measured one from the Crystallography Open Database"}, "ground_state": {"method": "r²SCAN+rVV10", "program": "dft", "energy_above_hull_meV_per_atom": 396, "magnetic_order": "none"}, "notes_on_the_results": {"notes": ["By Löwdin's projections, N's p orbital along the axis of Vzz holds 1.13 electrons, and the two across it 1.05 each on average. These counts move charge from anions to cations, so they compare only between sites with like neighbours, and to about 0.03 electron. In our tests an imbalance of under 0.2 electron followed the gradient poorly."]}, "run_times": {"this_property": ["r²SCAN+rVV10 single point with electric field gradients (34 atoms, 140 k-points): 15 s on 16 vCPUs (AMD EPYC).", "r²SCAN+rVV10 single point (34 atoms, 140 k-points): 23 s on 16 vCPUs (AMD EPYC).", "Together these used 10 vCPU-minutes."]}}